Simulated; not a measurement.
{"step": "SiHOC(CH3)(CHC(CH3)(O))* → SiOC(CH3)(CHC(CH3)(O))* + H*", "face": "Co(0001)", "about": "Part of a network of reactions for the thermal atomic layer deposition of Co on itself. The slab was cut from the crystal at rev-vdW-DF2's lattice (a = 2.478, c = 4.003 Å), and is 6.0 Å thick, with its lowest 50% of atoms held. It's a magnet in rev-vdW-DF2, with up to 1.7 μB on an atom, and the learned potentials that proposed its structures take no spin. In rev-vdW-DF2's tests of this slab with Cl, CO and an adatom, a finer k-mesh than the energies' moved an energy of adsorption by up to 0.02 eV (1.2%), a wider cell (where the site was the same) by 0.01 eV (0.7%), and more held layers by 0.02 eV (0.9%), where the percentages are of those energies' mean size. r²SCAN+rVV10 makes the clean slab a stronger magnet than rev-vdW-DF2 does (1.80 μB an atom against 1.67), and can stand apart on it: counted from CH₄ and H₂, it puts a C atom 0.67 eV higher, against at most 0.13 on the pure metals without spin.", "method": "Plane-wave PAW DFT in our DFT code. rev-vdW-DF2 made the structures and vibrations, from starts that learned potentials proposed, and r²SCAN+rVV10, optB88-vdW and RPBE are single points on those structures. optB88-vdW is close kin to rev-vdW-DF2, so their agreement shows little, and RPBE has no dispersion, so it binds large fragments too weakly. A star marks what is adsorbed. Each fragment is alone in its cell on a clean face, where a film that grows is crowded and rough. Energies are electronic, with no zero-point energy unless they say so. The slab is Co64, with its lowest 32 atoms held, in a cell of 0.85 nm² by 22.5 Å, with a dipole correction. Its k-mesh is 2×2 shifted for structures and 3×3 shifted for energies, which are extrapolated from a Gaussian smearing of 0.2 eV. Each energy had a search for lower electronic states. rev-vdW-DF2's also tested for a magnet, and the other methods have spin only where it found one. Wavenumbers are with the slab held still, so by the reduced mass the stretch of a bond to one of its atoms is too low, by up to about half where that atom is much the lighter. Reactants and products are each at their lowest found, and apart, from runs that aren't among those timed here. Atoms count as bonded within 1.22 times the sum of their covalent radii plus 0.1 Å, and hollows of different stacking aren't told apart.", "search": "The learned potential PET-MAD began 18 scans and 40 guesses with the bonds half made, and refined the lowest, which it also tried at 24 other places. Another learned potential climbed from 32 copies of the lowest tops. DFT tried 3 of the lowest paths, and a lower one may exist. Moves between sites and conformers are taken to be faster than the step. One calculator jumped between all these structures, which is the likely cause of any warning on its trajectory's energy.", "known_errors": ["Against 15 barriers of small molecules on Ru, Rh, Ir and NiAl, derived from measurements (three are those of functionals that match molecular beams, one of them RPBE), the mean absolute error was 0.41 eV (46% of the mean size) in rev-vdW-DF2, 0.50 (55%) in r²SCAN+rVV10, 0.35 (39%) in optB88-vdW and 0.16 (18%) in RPBE. On average rev-vdW-DF2 put the 7 from the gas 0.56 eV (77%) too low, the 5 splittings on the surface 0.29 eV (31%) too low and the 3 recombinations 0.28 eV (22%) too high. In rev-vdW-DF2, 29 differences between them of over 0.2 eV (0.87 on average) were 58% off, and 86% had the right sign. So rev-vdW-DF2 missed our pass mark (0.2 eV and 25%, with differences under 50% off and 85% right in sign). RPBE met it. Trends between faces are barely tested. No measured case had a halogen, a precursor or a large ligand, or was on Mo or a silicide.", "A random 162 steps were searched again on PET-MAD alone, about three times as hard and from another seed. In rev-vdW-DF2 its top was over 0.1 eV lower (about 14% of a typical barrier) in 24, and that much higher in 11. Only 10 of the lower ones were converged saddles that lead to the products, and those were at most 0.5 eV lower.", "As a test of the program alone, VASP made r²SCAN+rVV10 single points on the same structures for 1099 steps of smaller fragments without spin. Its barriers differed from our DFT code's by a mean 0.004 eV (0.6% of their mean size), and by at most 0.03."], "outcome": "The top is a saddle that was converged on DFT's forces, with a negative curvature along its mode. DFT relaxations from its two sides gave the structures before and after it. Those could stop at 0.05 eV/Å, so either may be a shelf and no true minimum.", "top_above_the_reactants_eV": {"rev-vdW-DF2": 0.57, "r²SCAN+rVV10": 0.78, "optB88-vdW": 0.6, "RPBE": 0.6, "range": "0.21 eV, 33% of their mean size (0.21 eV without RPBE)"}, "reaction_energy_eV": {"rev-vdW-DF2": 0.01, "r²SCAN+rVV10": 0.13, "optB88-vdW": -0.03, "RPBE": -0.23, "range": "0.36 eV, of values near zero (0.16 eV without RPBE)", "signs": "differ, but only by RPBE's"}, "rates": {"about": "By transition-state theory, at kT/h over the highest in free energy of the top and the two sides, with no tunnelling, diffusion or count of equivalent paths. Where two fragments meet, a constant is per site, and is to be multiplied by both coverages. The adsorbate's atoms vibrate harmonically on a rigid slab, with imaginary modes and those under 50 cm⁻¹ raised to that, which understates the entropy of what is loosely bound.", "°C": [200, 300, 400], "forward": {"rev-vdW-DF2_zero_point_change_to_the_top_eV": -0.07, "rev-vdW-DF2_prefactor_over_the_top_at_300_°C_per_s": "7.9e+12", "log10_rate_constant_per_s": {"rev-vdW-DF2": [7.5, 8.5, 9.2], "r²SCAN+rVV10": [5.2, 6.6, 7.6], "optB88-vdW": [7.1, 8.2, 8.9], "RPBE": [7.1, 8.2, 8.9], "range": [2.3, 1.9, 1.6], "range_without_RPBE": [2.3, 1.9, 1.6]}}, "backward": {"rev-vdW-DF2_zero_point_change_to_the_top_eV": -0.08, "rev-vdW-DF2_prefactor_over_the_top_at_300_°C_per_s": "4.7e+12", "log10_rate_constant_per_s": {"rev-vdW-DF2": [7.5, 8.4, 9.1], "r²SCAN+rVV10": [6.5, 7.6, 8.4], "optB88-vdW": [6.7, 7.8, 8.6], "RPBE": [4.5, 6.0, 7.0], "range": [3.0, 2.4, 2.1], "range_without_RPBE": [1.0, 0.8, 0.7]}}}, "in_rev-vdW-DF2": {"apart": {"SiHOC(CH3)(CHC(CH3)(O))*": "C to 1 Co (×2); O to 2 Co; C to 3 Co; Si to 3 Co", "SiOC(CH3)(CHC(CH3)(O))*": "C to 1 Co; O to 3 Co; Si to 3 Co", "H*": "H to 3 Co"}, "along_the_path": {"before": {"eV_against_the_top_on_the_structures_mesh": -0.41, "parting_Si15–H16_Å": 1.5, "bonded": "C to 1 Co (×2); O to 2 Co; C to 2 Co; Si to 3 Co"}, "top": {"eV_against_the_top_on_the_structures_mesh": 0.0, "parting_Si15–H16_Å": 2.0, "bonded": "C to 1 Co (×2); O to 2 Co; C to 2 Co; Si to 3 Co; H to 1 Co"}, "after": {"eV_against_the_top_on_the_structures_mesh": -0.42, "parting_Si15–H16_Å": 2.96, "bonded": "C to 1 Co (×2); O to 2 Co; C to 2 Co; Si to 3 Co; H to 3 Co"}}, "at_the_top": {"bonds_to_the_slab_Å": {"C5–Co(s)": [2.01], "O6–Co(s)": [2.0, 2.1], "C7–Co(s)": [2.22, 2.25], "C9–Co(s)": [2.06], "Si15–Co(s)": [2.11, 2.19, 2.35], "H16–Co(s)": [1.56]}, "own_bonds_Å": {"C1–C5": 1.51, "C5–O6": 1.36, "C5–C7": 1.47, "C7–C9": 1.46, "C9–C10": 1.51, "C9–O14": 1.44, "O14–Si15": 1.66}, "bader_charge_e": -0.4, "bader_charges_e": {"C1": 0.02, "C5": 0.47, "O6": -1.04, "C7": -0.17, "C9": 0.32, "C10": 0.04, "O14": -1.29, "Si15": 1.35}, "work_function_eV": {"clean": 5.21, "with_it": 4.32}, "d_band_centre_of_the_bonded_atoms_when_clean_eV": -1.39, "moment_of_the_cell_μB": {"clean": 106.89, "with_it": 103.86}, "largest_move_of_a_slab_atom_Å": 0.29, "wavenumbers_cm-1": "567i 94 104 114 150 162 181 210 222 231 259 269 290 313 326 362 402 422 442 530 608 715 809 837 866 923 979 991 1007 1047 1147 1189 1204 1341 1343 1347 1403 1405 1421 1423 1613 2902 2904 2958 2978 2982 3009 3015", "structure_Å": "C1 0.00 0.00 2.90; H2 -0.25 0.39 3.90; H3 0.90 -0.63 2.98; H4 -0.84 -0.62 2.55; C5 0.23 1.16 1.97; O6 -0.88 1.89 1.65; C7 1.53 1.84 2.02; H8 2.35 1.20 2.37; C9 1.72 3.26 2.33; C10 2.94 3.67 3.10; H11 3.83 3.10 2.78; H12 2.77 3.50 4.18; H13 3.15 4.74 2.95; O14 0.57 3.95 2.86; Si15 -0.15 4.74 1.59; H16 -2.15 4.75 1.59; Co(s) 0.87 0.94 0.07; Co(s) -1.70 0.99 0.07; Co(s) -0.47 3.08 -0.03; Co(s) 2.00 3.16 0.28; Co(s) -1.74 5.26 0.17; Co(s) 0.88 5.37 -0.14"}}, "run_times": ["a search for a fragment's poses with the learned potential PET-MAD (80 atoms): 1,462 s on 16 vCPUs (Intel Xeon).", "a search for a step's saddles with the learned potential PET-MAD (80 atoms): 2,117 s on 16 vCPUs (Intel Xeon).", "rev-vdW-DF2 search for a saddle and its ends in our DFT code, with the learned potential PET-MAD choosing the steps, 2 runs (80 atoms): 1,373 to 2,008 s each on 16 vCPUs (Intel Xeon).", "rev-vdW-DF2 relaxation of a slab in our DFT code (64 atoms): 82 s on 16 vCPUs (Intel Xeon).", "rev-vdW-DF2 single point on a slab in our DFT code, with a search for lower electronic states, 3 runs (64 to 80 atoms): 138 to 647 s each on 16 vCPUs (Intel Xeon).", "r²SCAN+rVV10 single point on a slab in our DFT code, with a search for lower electronic states, 2 runs (64 to 80 atoms): 241 to 661 s each on 16 vCPUs (AMD EPYC, Intel Xeon).", "optB88-vdW single point on a slab in our DFT code, with a search for lower electronic states, 2 runs (64 to 80 atoms): 277 to 449 s each on 16 vCPUs (Intel Xeon).", "RPBE single point on a slab in our DFT code, with a search for lower electronic states, 2 runs (64 to 80 atoms): 124 to 196 s each on 16 vCPUs (AMD EPYC).", "searches for saddles and their ends with a learned potential, and not DFT (80 atoms): 20 s on one shared H100.", "rev-vdW-DF2 force constants of an adsorbate by finite differences in our DFT code, 3 runs (80 atoms): 579 to 1,667 s each on 16 vCPUs (AMD EPYC, Intel Xeon)."]}